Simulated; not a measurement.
{"formula": "Ac4Co3FeO12", "space_group": "P-1", "property": "band gap", "method": {"name": "HSE06, without phonons or spin–orbit coupling", "program": "dft", "known_error": "In our tests on 44 magnetic insulators of 3d metals, HSE06 missed the measured gap, mostly an edge of absorption, by 0.7 eV on average, and was usually too wide."}, "notes": ["Whether the gap is direct is left open, since the calculated cell is nearly 4 copies of a smaller one, whose bands it folds together.", "HSE06 can hold up moments and open a false gap in a compound that is really a metal, as many with one d electron or a mixed valence are.", "HSE06 with spin–orbit coupling isn't set up here for magnets.", "Spin–orbit coupling, which is left out, may change this gap.", "The remaining notes are on the crystal's structure and ground state.", "r²SCAN+U can choose the wrong magnetic order, or give one to a crystal that really has none."], "caution": "Some of these results are doubtful; see the notes after them.", "structure": {"cell": {"a": 5.532, "b": 5.555, "c": 7.87, "alpha": 90.05, "beta": 89.81, "gamma": 89.97}, "sites": [["Co", "1a", 0, 0, 0], ["Co", "1b", 0, 0, 0.5], ["Co", "1e", 0.5, 0.5, 0], ["Fe", "1h", 0.5, 0.5, 0.5], ["Ac", "2i", -0.0008, 0.4975, 0.2492], ["Ac", "2i", 0.5013, 0.0012, 0.751], ["O", "2i", -0.0019, 0.0226, 0.2553], ["O", "2i", 0.2315, 0.7362, 0.4876], ["O", "2i", 0.2503, 0.266, 0.99], ["O", "2i", 0.264, 0.2313, 0.5098], ["O", "2i", 0.2651, 0.749, 0.0123], ["O", "2i", 0.4979, 0.5211, 0.7526]], "relaxed_in": "r²SCAN+U (U = 2.3 eV on Co and 2.5 eV on Fe)", "starting_structure": "a guess, made by putting other elements into another crystal's structure, and relaxing or resizing it with learned potentials"}, "values": {"band_gap_eV": 1.83, "gap_type": null, "least_direct_gap_eV": null, "band_gap_with_spin_orbit_eV": null, "sizes_of_the_largest_moments_within_atomic_spheres_μB": {"Fe": 3.96, "Co": 3.07, "O": 0.11}}, "ground_state": {"method": "r²SCAN+U", "program": "dft", "energy_above_hull_meV_per_atom": 6, "band_gap_eV": 0.28, "band_gap_with_spin_orbit_eV": 0.28, "magnetic_order": "ferromagnetic"}, "notes_on_the_results": {"notes": ["In HSE06's run a moment on Co fell from 1.57 to 0.16 μB. In many like cases that we examined, a state that kept its moment lay lower in HSE06, so this gap may be a higher state's, and far off.", "The moments change markedly in HSE06: one on Co is 0.16 μB, against 1.57 μB in r²SCAN+U."]}, "run_times": {"this_property": ["HSE06 single point with band energies, 3 runs (20 atoms, 32 k-points, spin-polarised): from 1.9 min to 3.2 min (both of those: bands at 3 k-points) on 32 vCPUs (Intel Xeon), summing to 7.5 min.", "PBEsol+U single point, 2 runs (20 atoms, 12 k-points, spin-polarised): 36 to 74 s each on 4 vCPUs (Intel Xeon).", "PBEsol+U search for the lowest filling of the orbitals (20 atoms, 12 k-points, spin-polarised, light settings): 9.7 min on 4 vCPUs (Intel Xeon).", "Together these used 4.8 vCPU-hours."]}}